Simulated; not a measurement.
{"formula": "Cs2TeBr6", "space_group": "Fm-3m", "property": "relaxed structure and ground state", "method": {"name": "vdW-DF2", "program": "VASP 6.6.1", "in_general": "The crystal is relaxed with density functional theory in VASP, a plane-wave PAW code, using vdW-DF2, a nonlocal van der Waals functional, with spin. DFT starts from a learned potential's guess (PET-MAD or PET-OMat) where that lies near the starting structure, and from the starting structure too where the guess goes far. A few collinear magnetic orders are tried wherever a moment survives, and the relaxation keeps the starting symmetry unless such an order lowers it. All this is at 0 K, for perfectly ordered crystals, without zero-point energy, spin–orbit coupling or a Hubbard U. VASP gives the energies, forces and stresses, and our own optimiser moves the atoms and the cell, with the stress corrected for the finite cutoff."}, "structure": {"cell": {"a": 11.258}, "sites": [["Cs", "8c", 0.25, 0.25, 0.25], ["Te", "4a", 0, 0, 0], ["Br", "24e", 0.2504, 0, 0]], "relaxed_in": "vdW-DF2", "starting_structure": "a measured one from the Crystallography Open Database", "before_relaxation": {"space_group": "Fm-3m", "cell": {"a": 10.873}, "sites": [["Cs", "8c", 0.25, 0.25, 0.25], ["Te", "4a", 0, 0, 0], ["Br", "24e", 0.2486, 0, 0]]}}, "values": {"volume_Å3_per_atom": 39.63, "density_g_per_cm3": 4.06, "formation_energy_eV_per_atom": -1.157, "band_gap_eV": 1.82, "least_direct_gap_eV": 2.04, "magnetic_order": "none"}, "measured": ["Measured at an unlisted temperature: a = 10.873 Å (Zeitschrift für Naturforschung B 42, 1273, 1987; COD 7222860). The relaxed volume is 11.0% larger. In the measured cell, the relaxed fractional coordinates put every atom within 0.02 Å of its measured place."], "notes_on_the_results": {"notes": ["Relaxed Cs₂TeBr₆: space group Fm-3m, 9 atoms in the primitive cell, 39.63 Å³ per atom, 4.06 g/cm³", "Neighbours: Cs has 12 Br at 3.98 Å [CsBr₁₂ cuboctahedron]. Te has 6 Br at 2.82 Å [TeBr₆ octahedron]. Br has 1 Te at 2.82 Å and 4 Cs at 3.98 Å.", "Formation energy: −1.157 eV per atom, from bcc Cs (space group Im-3m), trigonal Te (space group P3_121) and solid Br₂ (space group Cmce).", "Magnetism: no moments survive from a start with parallel spins.", "Band gap (vdW-DF2): 1.82 eV, indirect, from W to L. The least direct gap is 2.04 eV, at L."]}, "run_times": {"this_calculation": ["VASP, vdW-DF2 single point (9 atoms, 16 k-points, spin-polarised, light settings): 44 s on 16 vCPUs (AMD EPYC).", "The learned potential PET-OMat, finite-difference Hessian to precondition DFT's relaxation, 2 runs (9 atoms): 13 s each on 4 vCPUs (AMD EPYC).", "VASP, vdW-DF2 relaxation, 2 runs (9 atoms): 2.1 min (4×4×4 k-mesh, 3 steps) and 2.2 min (16 k-points, 4 steps) on 16 vCPUs.", "VASP, vdW-DF2 single point with band energies (9 atoms, 3×3×3 k-mesh, bands at 33 k-points): 72 s on 16 vCPUs (Intel Xeon).", "Together these used 1.7 vCPU-hours."]}}